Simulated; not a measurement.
{"formula": "Sr3Fe2IrO9", "space_group": "P-3m1", "property": "effective masses", "method": {"name": "r²SCAN+U without spin–orbit coupling or phonons, as the bare bands' conductivity masses, averaged over each edge's carriers at 300 K", "program": "The DFT code and BoltzTraP2 26.3.1"}, "notes": ["A carrier's mass is the harmonic mean over directions.", "The distance to the next band is the least at one k-point, among the states within 0.1 eV of the edge.", "Spin–orbit coupling on its heavy atoms can change the masses markedly.", "The moments are held in their order, which a real crystal may have lost at 300 K. Another order, even of nearly the same energy, can halve or double a heavy mass.", "Values are capped at 50 mₑ. A heavier mass is only rough, and the interpolation's noise can make it far too light.", "These masses can depend strongly on the U, and with the same U two codes differed by a quarter in one of our tests. Real carriers in such a crystal may hop as small polarons, which are left out.", "The remaining notes are on the crystal's structure and ground state.", "The magnetic orders were compared without spin–orbit coupling, which is strong on Ir, and can change which is lowest.", "r²SCAN+U can choose the wrong magnetic order, or give one to a crystal that really has none."], "caution": "Some of these results are doubtful; see the notes after them.", "structure": {"cell": {"a": 5.574, "c": 6.841}, "sites": [["Sr", "1a", 0, 0, 0], ["Sr", "2d", "1/3", "2/3", 0.3279], ["Fe", "2d", "1/3", "2/3", 0.8506], ["Ir", "1b", 0, 0, 0.5], ["O", "3e", 0.5, 0, 0], ["O", "6i", 0.1634, 0.8366, 0.6612]], "relaxed_in": "r²SCAN+U (U = 2.5 eV on Fe)", "starting_structure": "a calculated one from the Alexandria database"}, "values": {"electron_mass_mₑ": 1.5, "electron_masses_by_direction_mₑ": {"in the ab plane": 0.99, "along c": "over 50"}, "electron_density_of_states_mass_mₑ": 3.0, "effective_density_of_conduction_states_at_300_K_per_cm3": 1.3e+20, "distance_to_the_next_conduction_band_of_its_spin_eV": 0.12, "hole_mass_mₑ": 5.6, "hole_masses_by_direction_mₑ": {"in the ab plane": 3.8, "along c": "over 50"}, "hole_density_of_states_mass_mₑ": 11, "effective_density_of_valence_states_at_300_K_per_cm3": 9.1e+20, "distance_to_the_next_valence_band_of_its_spin_eV": 0.0}, "ground_state": {"method": "r²SCAN+U", "program": "dft", "energy_above_hull_meV_per_atom": 0, "magnetic_order": "antiferromagnetic"}, "notes_on_the_results": {"notes": ["Electrons: 0.99 mₑ in the ab plane and 65 along c, with a harmonic mean of 1.48. Their density-of-states mass, with all bands and valleys, is 2.98 mₑ. At the edge's own wavevector, the next band of its spin lies 0.19 eV higher. Among the states within 0.1 eV of the edge, that vertical distance falls to about 0.12 eV.", "Holes: 3.81 mₑ in the ab plane and 69 along c, with a harmonic mean of 5.57. Their density-of-states mass, with all bands and valleys, is 10.9 mₑ. At the edge's own wavevector, the next band of its spin lies 0.06 eV lower. Among the states within 0.1 eV of the edge, that vertical distance falls to zero.", "HSE06 puts a band edge in another valley, so the masses may differ from these.", "The gap of these bands, 0.63 eV, is well under HSE06's, 1.64, but HSE06 can overstate the gaps of such compounds, so either may be the nearer.", "The magnetic cell is twice as large as the crystal's primitive cell. That folds the bands, so the next band can be the same one, brought from another wavevector.", "The remaining notes are on the crystal's structure and ground state.", "The crystal has moments on Ir, which has no U, and in our tests on such compounds the gap in r²SCAN+U was typically a third of HSE06's."], "on_the_method": {"known_error": "We have no test on magnets or on bands as narrow as its holes', whose masses depend strongly on the functional and the U, and whose real carriers often hop as small polarons."}}, "run_times": {"this_property": ["r²SCAN+U single point with band energies, 6 runs (30 atoms, 144 k-points, spin-polarised): from 20 s (bands at 19 k-points) to 2.7 min (bands at 320 k-points) on 16 vCPUs (AMD EPYC), summing to 9.6 min.", "BoltzTraP2, band interpolation and Boltzmann transport (30 atoms, 20 bands, 405 irreducible k-points): 10 s on 4 vCPUs (AMD EPYC).", "Together these used 2.6 vCPU-hours."]}}